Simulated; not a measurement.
{"formula": "CaLa2Au6", "space_group": "P6/mmm", "property": "electric field gradients and quadrupole couplings", "method": {"name": "r²SCAN", "program": "dft", "known_error": "These runs use's own PAW data, which differ from the ground state's."}, "notes": ["The gradients are for atoms at rest. Vzz is the tensor's principal value of largest size. A coupling is the size of eQVzz/h, for the isotope's tabulated quadrupole moment Q (Stone, IAEA, INDC(NDS)-0833, 2021).", "Spin–orbit coupling is left out, which can move the gradients at and beside Au. In our tests it moved some heavy elements' by next to nothing, and Bi's in Bi₂Se₃ by over half."], "caution": "Some of these results are doubtful; see the notes after them.", "structure": {"cell": {"a": 8.214, "c": 3.673}, "sites": [["Ca", "1a", 0, 0, 0], ["La", "2c", "1/3", "2/3", 0], ["Au", "6k", 0.3316, 0, 0.5]], "relaxed_in": "r²SCAN", "starting_structure": "a calculated one from the Alexandria database"}, "values": {"sites": {"Ca": {"Vzz_1e21_V_per_m2": 0.31, "asymmetry": 0.0, "isotope": "43Ca", "quadrupole_coupling_size_MHz": 0.31, "highest_NQR_line_MHz": 0.067}, "La": {"Vzz_1e21_V_per_m2": 2.93, "asymmetry": 0.0, "isotope": "139La", "quadrupole_coupling_size_MHz": 14.6, "highest_NQR_line_MHz": 3.13}, "Au": {"Vzz_1e21_V_per_m2": 32.7, "asymmetry": 0.21, "Vzz_axis": "along c", "isotope": "197Au", "quadrupole_coupling_size_MHz": 432, "highest_NQR_line_MHz": 218}}}, "ground_state": {"method": "r²SCAN", "program": "dft", "energy_above_hull_meV_per_atom": 13, "magnetic_order": "none"}, "notes_on_the_results": {"notes": ["By Löwdin's projections in the DFT code, Au's d orbitals hold 9.69 electrons, and dxy + dx²−y² − (dxz + dyz)/2 − dz² is −0.03, with z along the axis of Vzz. These counts move charge from anions to cations, so they compare only between sites with like neighbours, and to about 0.03 electron. A positive imbalance makes Vzz more positive, but uneven p orbitals, which aren't counted, often outweigh it.", "The gradient at Au is less sure than the known error says. Those of linear gold(I) were 11 to 38% too small, and those of square-planar gold(III) up to 1.9 mm/s off, most of all where the measured one is near zero.", "At Ca and La, a coarser mesh of k-points may change the gradient by up to a quarter, or by 0.04 × 10²¹ V/m² where it is small."]}, "run_times": {"this_property": ["r²SCAN single point with electric field gradients (9 atoms, 2,200 k-points): 2.4 min on 4 vCPUs (Intel Xeon).", "r²SCAN single point with electric field gradients on a coarser k-mesh as a check (9 atoms, 1,088 k-points): 73 s on 4 vCPUs (Intel Xeon).", "r²SCAN single point (9 atoms, 504 k-points): 31 s on 4 vCPUs (AMD EPYC).", "Together these used 17 vCPU-minutes."]}}